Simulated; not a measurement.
{"formula": "HoAlO3", "space_group": "Pnma", "property": "effective masses", "method": {"name": "r²SCAN without spin–orbit coupling or phonons, as the bare bands' conductivity masses, averaged over each edge's carriers at 300 K", "program": "Our DFT code and BoltzTraP2 26.3.1", "known_error": "We have no test with 4f electrons in the core, and in our tests against HSE06 with spin–orbit coupling, r²SCAN's mean masses were 8% off for the electrons of 12 semiconductors and 13% off for the holes of nine, which were mostly too light."}, "notes": ["A carrier's mass is the harmonic mean over directions.", "The distance to the next band is the least at one k-point, among the states within 0.1 eV of the edge.", "Real 4f levels, which are left out, can lie within the gap, and then take the place of a band edge.", "Coordinates of k are in the reciprocal axes of the conventional cell.", "The remaining notes are on the crystal's structure and ground state.", "Ho is calculated as trivalent, with its 4f electrons held in the core, so their moment and levels are left out. Its PAW file is pslibrary's, regenerated with an added f projector that was set by agreement with VASP.", "The gap in r²SCAN is usually too narrow, but the 4f levels that are left out, above all Pr's and Tb's, can really lie inside a wide gap, and make the real one narrower still."], "caution": "The crystal's structure or ground state is in some doubt; see the notes after the results.", "values": {"electron_mass_mₑ": 1.7, "electron_masses_by_direction_mₑ": {"along a": 1.2, "along b": 1.9, "along c": 2.7}, "electron_density_of_states_mass_mₑ": 2.6, "effective_density_of_conduction_states_at_300_K_per_cm3": 1e+20, "conduction_bottom_at": "near k = (0, 0, 0.2)", "distance_to_the_next_conduction_band_eV": 0.12, "hole_mass_mₑ": 2.2, "hole_masses_by_direction_mₑ": {"along b": 1.8, "along a": 2.0, "along c": 3.6}, "hole_density_of_states_mass_mₑ": 2.6, "effective_density_of_valence_states_at_300_K_per_cm3": 1.1e+20, "valence_top_at": "Γ", "distance_to_the_next_valence_band_eV": 0.0}, "structure": {"cell": {"a": 5.322, "b": 7.346, "c": 5.146}, "sites": [["Ho", "4c", 0.0567, 0.25, 0.4863], ["Al", "4a", 0, 0, 0], ["O", "4c", 0.4764, 0.25, 0.588], ["O", "8d", 0.2048, 0.5463, 0.7044]], "relaxed_in": "r²SCAN", "starting_structure": "a measured one from the Crystallography Open Database"}, "ground_state": {"method": "r²SCAN", "program": "our DFT code", "energy_above_hull_meV_per_atom": 0, "magnetic_order_without_4f_moments": "none"}, "notes_on_the_results": {"notes": ["The remaining notes are on the crystal's structure and ground state.", "Learned potentials relaxed some other structures of this formula and put them higher, and DFT didn't calculate them, so one may still be lower."]}, "run_times": {"this_property": ["Our DFT code, r²SCAN single point with band energies, 5 runs (20 atoms, 54 k-points): from 8 s (bands at 60 k-points) to 16 s (bands at 320 k-points) on 16 vCPUs (AMD EPYC), summing to 61 s.", "Our DFT code, r²SCAN single point with band energies, 2 runs (20 atoms, 54 k-points): 8 s (bands at 1 k-point) and 13 s (bands at 27 k-points) on 4 vCPUs (AMD EPYC).", "BoltzTraP2, band interpolation and Boltzmann transport (20 atoms, 10 bands, 584 irreducible k-points): 30 s on 4 vCPUs (AMD EPYC).", "Together these used 20 vCPU-minutes."]}}